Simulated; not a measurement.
{"formula": "Ni6ZnAl3", "space_group": "P2_1/m", "property": "plasma frequency and Fermi velocity", "method": {"name": "r²SCAN", "program": "The DFT code and BoltzTraP2 26.3.1", "known_error": "In our tests on 28 metals, its plasma frequencies missed the measured ones by 13% in the median and were mostly too high, most of all in the magnets Fe and FeSn, at 1.7 and 2.6 times the measured."}, "notes": ["BoltzTraP2 interpolated the bands from 5056 irreducible k-points. The sums over the Fermi surface are at 300 K, without spin–orbit coupling. The plasma frequency is Drude's, unscreened. All electrons are taken to have one mean free path λ, which isn't calculated. Correlations that make electrons heavier are left out."], "structure": {"cell": {"a": 6.77, "b": 4.107, "c": 8.774, "beta": 110.69}, "sites": [["Ni", "2e", 0.0441, 0.25, 0.4187], ["Ni", "2e", 0.2418, 0.25, 0.0126], ["Ni", "2e", 0.3459, 0.25, 0.3176], ["Ni", "2e", 0.4397, 0.25, 0.6223], ["Ni", "2e", 0.6484, 0.25, 0.2136], ["Ni", "2e", 0.8382, 0.25, 0.812], ["Zn", "2e", 0.5454, 0.25, 0.9139], ["Al", "2e", 0.1413, 0.25, 0.713], ["Al", "2e", 0.7249, 0.25, 0.511], ["Al", "2e", 0.9571, 0.25, 0.1159]], "relaxed_in": "r²SCAN", "starting_structure": "a calculated one from the Alexandria database"}, "values": {"plasma_frequency_eV": 4.18, "rms_fermi_velocity_1e5_m_per_s": 4.12, "resistivity_times_mean_free_path_1e-16_ohm_m2": 12.2, "lowest_plasma_frequency_eV": 2.96, "highest_plasma_frequency_eV": 5.21, "resistivity_times_mean_free_path_along_best_axis_1e-16_ohm_m2": 7.86, "resistivity_times_mean_free_path_along_worst_axis_1e-16_ohm_m2": 24.5}, "ground_state": {"method": "r²SCAN", "program": "dft", "energy_above_hull_meV_per_atom": 36, "magnetic_order": "none"}, "notes_on_the_results": {"notes": ["The plasma frequency is 5.21 eV along b, 4.07 at 6° from c and 2.96 at 6° from the normal to the bc plane, with a root mean square of 4.18. On their own k-mesh, these sums have 0.45 states per eV and atom at the Fermi level.", "The resistivity times λ is 7.86 × 10⁻¹⁶ Ω m² along b, 13.0 at 8° from c and 24.5 at 8° from the normal to the bc plane, with a harmonic mean of 12.2."]}, "run_times": {"this_property": ["r²SCAN single point with band energies, 20 runs (20 atoms, 200 k-points): from 16 s (bands at 98 k-points) to 80 s (bands at 561 k-points) on 16 vCPUs, summing to 14 min.", "BoltzTraP2, band interpolation and Boltzmann transport, 4 runs (20 atoms): from 4 s (11 bands, 98 irreducible k-points) to 19 s (12 bands, 1,826 irreducible k-points) on 4 vCPUs, summing to 35 s.", "BoltzTraP2, band interpolation and Boltzmann transport (20 atoms, 12 bands, 5,056 irreducible k-points): 65 s on 32 vCPUs (Intel Xeon).", "Together these used 4.3 vCPU-hours."]}}